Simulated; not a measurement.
{"step": "CH3CH2CH3* → CH3CH2CH2* + H*", "face": "Ir(111)", "about": "Part of a network of reactions for the thermal atomic layer deposition of Ir on itself. The slab was cut from the crystal at rev-vdW-DF2's lattice (a = 3.859 Å), and is 11.1 Å thick, with its lowest 67% of atoms held. In rev-vdW-DF2's tests of this slab with Cl, CO and an adatom, a finer k-mesh than the energies' moved an energy of adsorption by up to 0.02 eV (1.0%), a wider cell (where the site was the same) by 0.05 eV (2.3%), and more held layers by 0.06 eV (2.9%), where the percentages are of those energies' mean size.", "method": "Plane-wave PAW DFT in our DFT code. rev-vdW-DF2 made the structures and vibrations, from starts that learned potentials proposed, and r²SCAN+rVV10, optB88-vdW and RPBE are single points on those structures. optB88-vdW is close kin to rev-vdW-DF2, so their agreement shows little, and RPBE has no dispersion, so it binds large fragments too weakly. A star marks what is adsorbed. Each fragment is alone in its cell on a clean face, where a film that grows is crowded and rough. Energies are electronic, with no zero-point energy unless they say so. The slab is Ir96, with its lowest 64 atoms held, in a cell of 1.03 nm² by 30 Å, with a dipole correction. Its k-mesh is 2×2 shifted for structures and 3×3 shifted for energies, which are extrapolated from a Gaussian smearing of 0.2 eV. Each energy had a search for lower electronic states. rev-vdW-DF2's also tested for a magnet, and the other methods have spin only where it found one. Wavenumbers are with the slab held still, so by the reduced mass the stretch of a bond to one of its atoms is too low, by up to about half where that atom is much the lighter. Reactants and products are each at their lowest found, and apart, from runs that aren't among those timed here. Free molecules and solids were relaxed in rev-vdW-DF2 too, in cells and meshes of their own, and each method has one cutoff for them and the slab. Atoms count as bonded within 1.22 times the sum of their covalent radii plus 0.1 Å, and hollows of different stacking aren't told apart.", "search": "The learned potential PET-MAD began 18 scans and 40 guesses with the bonds half made, and refined the lowest, which it also tried at 24 other places. Another learned potential climbed from 32 copies of the lowest tops. DFT tried 4 of the lowest paths, and a lower one may exist. Moves between sites and conformers are taken to be faster than the step. One calculator jumped between all these structures, which is the likely cause of any warning on its trajectory's energy.", "known_errors": ["Against 15 barriers of small molecules on Ru, Rh, Ir and NiAl, derived from measurements (three are those of functionals that match molecular beams, one of them RPBE), the mean absolute error was 0.41 eV (46% of the mean size) in rev-vdW-DF2, 0.50 (55%) in r²SCAN+rVV10, 0.35 (39%) in optB88-vdW and 0.16 (18%) in RPBE. On average rev-vdW-DF2 put the 7 from the gas 0.56 eV (77%) too low, the 5 splittings on the surface 0.29 eV (31%) too low and the 3 recombinations 0.28 eV (22%) too high. In rev-vdW-DF2, 29 differences between them of over 0.2 eV (0.87 on average) were 58% off, and 86% had the right sign. So rev-vdW-DF2 missed our pass mark (0.2 eV and 25%, with differences under 50% off and 85% right in sign). RPBE met it. Trends between faces are barely tested. No measured case had a halogen, a precursor or a large ligand, or was on Mo or a silicide.", "A random 162 steps were searched again on PET-MAD alone, about three times as hard and from another seed. In rev-vdW-DF2 its top was over 0.1 eV lower (about 14% of a typical barrier) in 24, and that much higher in 11. Only 10 of the lower ones were converged saddles that lead to the products, and those were at most 0.5 eV lower.", "As a test of the program alone, VASP made r²SCAN+rVV10 single points on the same structures for 1099 steps of smaller fragments without spin. Its barriers differed from our DFT code's by a mean 0.004 eV (0.6% of their mean size), and by at most 0.03."], "outcome": "The top is a saddle that was converged on DFT's forces, with a negative curvature along its mode. DFT relaxations from its two sides gave the structures before and after it. Those could stop at 0.05 eV/Å, so either may be a shelf and no true minimum.", "top_above_the_reactants_eV": {"rev-vdW-DF2": 0.6, "r²SCAN+rVV10": 0.53, "optB88-vdW": 0.7, "RPBE": 0.88, "range": "0.35 eV, 52% of their mean size (0.17 eV without RPBE)"}, "top_above_the_free_molecule_eV": {"rev-vdW-DF2": 0.18, "r²SCAN+rVV10": -0.02, "optB88-vdW": 0.21, "RPBE": 1.14, "range": "1.16 eV, 299% of their mean size (0.23 eV without RPBE)", "signs": "too near zero to tell"}, "reaction_energy_eV": {"rev-vdW-DF2": -0.08, "r²SCAN+rVV10": -0.2, "optB88-vdW": -0.02, "RPBE": 0.26, "range": "0.46 eV, 329% of their mean size (0.18 eV without RPBE)", "signs": "differ, but only by RPBE's"}, "rates": {"about": "By transition-state theory, at kT/h over the highest in free energy of the top and the two sides, with no tunnelling, diffusion or count of equivalent paths. Where two fragments meet, a constant is per site, and is to be multiplied by both coverages. The adsorbate's atoms vibrate harmonically on a rigid slab, with imaginary modes and those under 50 cm⁻¹ raised to that, which understates the entropy of what is loosely bound.", "°C": [200, 300, 400], "forward": {"rev-vdW-DF2_zero_point_change_to_the_top_eV": -0.12, "rev-vdW-DF2_prefactor_over_the_top_at_300_°C_per_s": "1.0e+12", "log10_rate_constant_per_s": {"rev-vdW-DF2": [6.8, 7.8, 8.4], "r²SCAN+rVV10": [7.5, 8.3, 8.9], "optB88-vdW": [5.7, 6.9, 7.7], "RPBE": [3.8, 5.3, 6.3], "range": [3.7, 3.0, 2.6], "range_without_RPBE": [1.8, 1.4, 1.2]}}, "backward": {"rev-vdW-DF2_zero_point_change_to_the_top_eV": -0.01, "rev-vdW-DF2_prefactor_over_the_top_at_300_°C_per_s": "1.2e+13", "log10_rate_constant_per_s": {"rev-vdW-DF2": [5.9, 7.1, 8.1], "r²SCAN+rVV10": [5.3, 6.7, 7.7], "optB88-vdW": [5.4, 6.8, 7.7], "RPBE": [6.5, 7.7, 8.5], "range": [1.2, 1.0, 0.8], "range_without_RPBE": [0.6, 0.4, 0.4]}}, "from_the_gas": {"about": "Of an ideal gas that is trapped at every collision, and then either leaves or takes this step, on 15 sites a nm².", "collisions_per_site_and_s_at_10_Pa": [12000.0, 11000.0, 10000.0], "log10_chance_per_collision": {"rev-vdW-DF2": [-4.2, -4.0, -3.8], "r²SCAN+rVV10": [-2.2, -2.3, -2.3], "optB88-vdW": [-4.6, -4.3, -4.0], "RPBE": [-14.5, -12.4, -11.0], "range": [12.3, 10.1, 8.7], "range_without_RPBE": [2.4, 2.0, 1.7]}}}, "in_rev-vdW-DF2": {"apart": {"CH3CH2CH3*": "no bond to the slab", "CH3CH2CH2*": "C to 1 Ir", "H*": "H to 1 Ir"}, "along_the_path": {"before": {"eV_against_the_top_on_the_structures_mesh": -0.6, "parting_C1–H3_Å": 1.11, "bonded": "no bond to the slab"}, "top": {"eV_against_the_top_on_the_structures_mesh": 0.0, "parting_C1–H3_Å": 1.54, "bonded": "C to 1 Ir; H to 1 Ir"}, "after": {"eV_against_the_top_on_the_structures_mesh": -0.43, "parting_C1–H3_Å": 2.41, "bonded": "C to 1 Ir; H to 2 Ir"}}, "at_the_top": {"bonds_to_the_slab_Å": {"C1–Ir(s)": [2.3], "H3–Ir(s)": [1.64]}, "own_bonds_Å": {"C1–C5": 1.52, "C5–C8": 1.52}, "bader_charge_e": 0.09, "bader_charges_e": {"C1": -0.12, "C5": 0.06, "C8": 0.01}, "work_function_eV": {"clean": 5.75, "with_it": 4.95}, "d_band_centre_of_the_bonded_atoms_when_clean_eV": -2.13, "largest_move_of_a_slab_atom_Å": 0.17, "wavenumbers_cm-1": "860i 53 72 91 131 180 252 358 368 449 701 771 865 968 1000 1059 1133 1175 1235 1311 1352 1389 1396 1404 1427 1945 2767 2853 2903 2938 2962 3001 3016", "structure_Å": "C1 0.00 0.00 2.46; H2 -0.95 0.54 2.42; H3 1.19 -0.07 1.50; H4 0.71 0.66 3.00; C5 -0.13 -1.35 3.15; H6 -0.60 -1.16 4.13; H7 -0.85 -1.98 2.59; C8 1.17 -2.10 3.35; H9 1.62 -2.39 2.37; H10 1.92 -1.49 3.88; H11 1.02 -3.04 3.90; Ir(s) 0.22 -0.05 0.17"}}, "notes": ["In RPBE the reactant lies above the free molecule at this structure, so that method's rates here mean little.", "No barrier was sought between the gas and its adsorbed state."], "run_times": ["a search for a fragment's poses with the learned potential PET-MAD (107 atoms): 301 s on 16 vCPUs (AMD EPYC).", "a search for a step's saddles with the learned potential PET-MAD (107 atoms): 566 s on 16 vCPUs (AMD EPYC).", "rev-vdW-DF2 search for a saddle and its ends in our DFT code, with the learned potential PET-MAD choosing the steps, 2 runs (107 atoms): 768 to 1,198 s each on 16 vCPUs (AMD EPYC).", "rev-vdW-DF2 relaxation of a slab in our DFT code (96 atoms): 58 s on 16 vCPUs (AMD EPYC).", "rev-vdW-DF2 single point on a slab in our DFT code, with a search for lower electronic states, 3 runs (96 to 107 atoms): 37 to 504 s each on 16 vCPUs (AMD EPYC).", "r²SCAN+rVV10 single point on a slab in our DFT code, with a search for lower electronic states, 2 runs (96 to 107 atoms): 257 to 276 s each on 16 vCPUs (AMD EPYC).", "optB88-vdW single point on a slab in our DFT code, with a search for lower electronic states, 2 runs (96 to 107 atoms): 70 to 88 s each on 16 vCPUs (AMD EPYC).", "RPBE single point on a slab in our DFT code, with a search for lower electronic states, 2 runs (96 to 107 atoms): 52 to 78 s each on 16 vCPUs (AMD EPYC).", "searches for saddles and their ends with a learned potential, and not DFT (107 atoms): 20 s on one shared H100.", "rev-vdW-DF2 force constants of an adsorbate by finite differences in our DFT code, 2 runs (107 atoms): 795 to 866 s each on 16 vCPUs (AMD EPYC)."]}